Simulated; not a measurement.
{"formula": "RbMgAsCl6", "space_group": "P312", "property": "band gap", "method": {"name": "HSE06, without phonons or spin–orbit coupling, but for the values that name the coupling", "program": "dft"}, "notes": ["HSE06's band edges were sought on its k-mesh, at points where the ground state's bands lie at or near their edges, and where its own levels pointed to a narrower gap. So a place that symmetry doesn't fix is usually taken from those bands, and is only rough.", "The change that spin–orbit coupling makes to the gap is from HSE06 made self-consistent with it.", "Coordinates of k are in the reciprocal axes of the conventional cell."], "structure": {"cell": {"a": 6.46, "c": 7.24}, "sites": [["Rb", "1a", 0, 0, 0], ["Mg", "1d", "1/3", "2/3", 0.5], ["As", "1f", "2/3", "1/3", 0.5], ["Cl", "6l", 0.0008, 0.369, 0.6978]], "relaxed_in": "r²SCAN+rVV10", "starting_structure": "a calculated one from the Alexandria database"}, "values": {"band_gap_eV": 4.52, "gap_type": "indirect, but nearly direct", "valence_top_at": "near k = (0.29, 0.05, 0.5)", "conduction_bottom_at": "near k = (0.33, 0.33, 0.26)", "least_direct_gap_eV": 4.54, "least_direct_gap_at": "near k = (0.33, 0.33, 0.26)", "band_gap_with_spin_orbit_eV": 4.4, "valence_top_with_spin_orbit_at": "near k = (0.17, 0.17, 0.5)", "least_direct_gap_with_spin_orbit_eV": 4.42}, "ground_state": {"method": "r²SCAN+rVV10", "program": "dft", "energy_above_hull_meV_per_atom": 60, "band_gap_eV": 3.85, "magnetic_order": "none"}, "notes_on_the_results": {"on_the_method": {"known_error": "In our tests on ten ionic halides to which it gave 4 to 6 eV, HSE06 was 1.1 to 2.6 eV narrower than the measured band gap."}}, "run_times": {"this_property": ["HSE06 single point with band energies (9 atoms, 3×3×3 k-mesh, bands at 5 k-points): 34 s on 16 vCPUs (Intel Xeon).", "r²SCAN+SOC single point with band energies (9 atoms, 3×3×3 k-mesh, with a search for the band edges over many further k-points): 11 s on 16 vCPUs (Intel Xeon).", "HSE06+SOC single point with band energies (9 atoms, 3×3×3 k-mesh, bands at 3 k-points): 3.5 min on 16 vCPUs (Intel Xeon).", "r²SCAN single point, 2 runs (9 atoms): 13 s (4×4×4 k-mesh) and 13 s (180 k-points) on 4 vCPUs (Intel Xeon).", "r²SCAN single point with band energies, 3 runs (9 atoms, 4×4×4 k-mesh): from 17 s (bands at 12 k-points) to 33 s (bands at 56 k-points) on 4 vCPUs (Intel Xeon), summing to 71 s.", "Together these used 74 vCPU-minutes."]}}